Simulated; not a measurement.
{"formula": "BaSbO2Cl", "space_group": "Cmcm", "property": "point defect", "of": {"defect": "O vacancy"}, "method": {"name": "DD-RSH-CAM supercell at one k-point, with the atoms held where r²SCAN left them after a search in PBEsol, and corrected for its size", "program": "VASP 6.6.1, with our DFT code for the band gap and the permittivities, and pydefect 0.10.1 for the correction", "known_error": "Seven anion vacancies' levels were 0.2 eV from measured ones on average."}, "notes": ["Charges from +2 to −2 were calculated, in a supercell of 60 atoms whose images lie 11.1 Å apart. There, at one mean-value k-point, away from Γ, VASP relaxed 13 defect structures with PBEsol, and then, with r²SCAN, the best at each charge that the defect held. A relaxation stops, often at its first step in the second functional, once it is predicted to gain under 4 meV more in the first or 8 meV in the second, and that gain is counted. One that runs out of steps may have up to 50 meV left. The size correction (after Kumagai and Oba) uses a static permittivity of 9.1 to 12.3 by axis.", "The remaining notes are on the crystal's structure and ground state.", "The gap in r²SCAN is typically 20 to 30% too narrow, by our tests."], "caution": "Some of these results are doubtful; see the notes after them.", "structure": {"cell": {"a": 5.88, "b": 12.924, "c": 5.544}, "sites": [["Ba", "4c", 0, 0.1278, 0.25], ["Sb", "4c", 0, 0.4311, 0.25], ["O", "8e", 0.2837, 0, 0], ["Cl", "4c", 0, 0.7518, 0.25]], "relaxed_in": "r²SCAN", "starting_structure": "a measured one from the Crystallography Open Database"}, "values": {"host_band_gap_eV": 5.08, "stable_charges": [2, 0, -1, -2], "transition_levels": [{"charges": "+2/0", "above_valence_band_eV": 2.37, "below_conduction_band_eV": 2.71}, {"charges": "0/-1", "above_valence_band_eV": 4.0, "below_conduction_band_eV": 1.08}, {"charges": "-1/-2", "above_valence_band_eV": 4.5, "below_conduction_band_eV": 0.58}]}, "ground_state": {"method": "r²SCAN", "program": "our DFT code", "energy_above_hull_meV_per_atom": 0, "magnetic_order": "none"}, "notes_on_the_results": {"notes": ["VASP then ran DD-RSH-CAM on five of the defect's structures and on the perfect cell, with the atoms held. Those are the states that were stable in r²SCAN or might become so, and the hybrid hasn't tested any other charge. The valence-band top is the perfect cell's highest level, moved by r²SCAN's step from its k-point to the true top, and the gap of 5.1 eV is DD-RSH-CAM's by our DFT code. These values leave out spin–orbit coupling, which narrows the ground state's gap by 0.02 eV. DD-RSH-CAM's share of exact exchange falls from 100% at short range to 27% at long range, which is the inverse of the crystal's electronic permittivity, and is half way between at 0.4 Å.", "As the Fermi level rises through the gap, the defect's charge goes from +2 to 0, then −1, then −2. (+2/0) lies 2.37 eV above the valence-band top and 2.71 eV below the conduction-band bottom. It takes more than one electron at once (negative U), and there the charge +1 lies 0.11 eV higher. (0/−1) lies 4.00 eV above the valence-band top and 1.08 eV below the conduction-band bottom. (−1/−2) lies 4.50 eV above the valence-band top and 0.58 eV below the conduction-band bottom.", "Counting from the valence-band top, the study from r²SCAN's energies, in HSE06's gap of 4.0 eV, has (+2/0) at 1.53 eV; (0/−1) at 3.41 eV; (−1/−2) at 3.86 eV. That puts (+2/0) 2.45 eV, (0/−1) 0.57 eV and (−1/−2) 0.12 eV below HSE06's conduction-band bottom.", "At a charge of +2, its 2 nearest Sb (at first 2.08 Å away) move about 0.3 Å outwards. At a charge of 0, its 2 nearest Sb (at first 2.08 Å away) move about 0.1 Å inwards. At a charge of −1, with one unpaired electron and 61% of the atoms' spin on two Sb, its 2 nearest Sb (at first 2.08 Å away) move about 0.15 Å inwards. At a charge of −2, its 2 nearest Sb (at first 2.08 Å away) move about 0.25 Å inwards.", "At a charge of −2, DD-RSH-CAM leaves a force of 1.2 eV/Å, net of any in the perfect cell, on an atom, so that state might gain up to some tenths of an eV by relaxing.", "In the study in r²SCAN, the last electron at a charge of −2 is bound hardly more deeply, if at all, than one that traps itself in the perfect crystal, which gains 0.28 eV with its self-interaction avoided. So it may belong or pass to the host, and that charge may not be stable. In our tests on nine oxides of Zn, Cd or main-group metals, DD-RSH-CAM's gap was always wider than the measured one, by 0.7 eV on average. So this gap may be too wide, and levels may lie nearer one edge or both than is given."]}, "run_times": {"this_property": ["Our DFT code, r²SCAN DFPT permittivity and Born charges with their ground state (10 atoms, 48 k-points, further k-points of its own for the field's response): 14 s on 16 vCPUs (AMD EPYC).", "Our DFT code, RPA@r²SCAN dielectric matrix at one q-point with its ground state (10 atoms, 4 k-points, 879 empty bands, 150 eV screening cutoff): 29 s on 16 vCPUs (Intel Xeon).", "Our DFT code, DD-RSH-CAM single point (10 atoms, 36 k-points): 45 s on 16 vCPUs (Intel Xeon).", "Our DFT code, DD-RSH-CAM's screened stand-in single point with band energies (10 atoms, 36 k-points, bands at 3 k-points): 38 s on 16 vCPUs (AMD EPYC).", "Our DFT code, r²SCAN single point (10 atoms, 48 k-points): 7 s on 4 vCPUs (AMD EPYC).", "Our DFT code, HSE06 single point with band energies (10 atoms, 36 k-points, bands at 3 k-points): 43 s on 16 vCPUs (AMD EPYC).", "Our DFT code, r²SCAN single point with band energies (10 atoms, 90 k-points, bands at 4 k-points): 10 s on 4 vCPUs (AMD EPYC).", "Our DFT code, r²SCAN DFPT Γ-point phonons, permittivity and Born charges with their ground state (10 atoms, 48 k-points, further k-points of its own for the field's response): 26 s on 16 vCPUs (AMD EPYC).", "pydefect, finite-size charge corrections, 18 runs: 2 to 4 s each on 4 vCPUs, summing to 44 s.", "Its runs, timed or not, include those on the perfect crystal, and the semilocal search for the defect's structures."]}}